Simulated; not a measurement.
{"formula": "Zn2TcBr8", "space_group": "C2/m", "property": "refractive index and optical absorption", "method": {"name": "r²SCAN+rVV10 by independent particles, moved to HSE06's gap, without excitons, local fields, phonons or spin–orbit coupling", "program": "dft", "known_error": "We have no test on magnets, and in our tests on 54 other crystals with direct gaps over 1.2 eV, it missed the refractive index measured below the gap by 3% on average."}, "notes": ["In a magnet one shift for all transitions is crude, and those within an ion's own shell, which colour many such crystals, are missing. Its magnetic order, with its orbitals, has less symmetry than the given structure, and so adds to any difference between polarisations. Domains, or warmth, would average that part out. Local fields would lower the index and the absorption most for light polarised perpendicular to its chains.", "The onsets share the error of HSE06's gap. In our one test on a magnet of a 4d or 5d metal HSE06's gap was about 2 eV wider than the measured one, and in 44 magnetic insulators of 3d metals it missed by 0.7 eV on average.", "The remaining notes are on the crystal's structure and ground state.", "Without a U, the gap in r²SCAN+rVV10 of a compound with moments on an open d shell can be several times too narrow.", "r²SCAN+rVV10 can choose the wrong magnetic order, or give one to a crystal that really has none."], "caution": "Some of these results are doubtful; see the notes after them.", "values": {"refractive_index_at_long_wavelengths": 2.23, "electronic_permittivity": 4.95, "refractive_index_at_589_nm": 2.6, "refractive_index_at_589_nm_by_polarisation": {"along b": 2.44, "at 14° from a": 2.59, "at 14° from c": 2.75}, "birefringence_at_long_wavelengths": 0.166, "birefringence_at_589_nm": 0.305, "abbe_number": null, "onset_of_direct_absorption_at_1_per_μm_eV": 2.16, "onset_above_band_gap_eV": 0.16, "onset_of_direct_absorption_at_10_per_μm_eV": 2.36, "direct_absorption_at_589_nm_per_μm": 0.32, "efficiency_of_an_ideal_solar_cell_0.5_μm_thick_by_direct_absorption_percent": 18.3}, "structure": {"cell": {"a": 13.535, "b": 7.512, "c": 6.252, "beta": 89.66}, "sites": [["Zn", "4i", 0.169, 0, 0.4127], ["Tc", "2a", 0, 0, 0], ["Br", "4i", 0.1643, 0, 0.8028], ["Br", "4i", 0.3333, 0, 0.3196], ["Br", "8j", 0.0685, 0.2369, 0.2435]], "relaxed_in": "r²SCAN+rVV10", "starting_structure": "a calculated one from the Alexandria database"}, "ground_state": {"method": "r²SCAN+rVV10", "program": "dft", "energy_above_hull_meV_per_atom": 62, "magnetic_order": "antiferromagnetic"}, "notes_on_the_results": {"notes": ["Every transition is moved up by 0.78 eV, which makes the least direct gap 2.04 eV, as in HSE06. The band gap in HSE06 is 2.00 eV, and without phonons nothing is absorbed between the two.", "The transition across r²SCAN+rVV10's least direct gap is forbidden or nearly so: its Kane energy 2|p|²/m is under 0.01 eV. No transition at that point up to 3.0 eV higher has a mean Kane energy of 1 eV.", "The polarisations' onsets lie close together: their spread, from where one reaches 1 per μm to where all do, is 0.07 eV.", "Up to 9 eV, the mean ε₂, smoothed by 0.1 eV, has peaks of 2.5 at 2.5 eV, 5.9 at 3.4 eV, 4.3 at 4.0 eV and 3.7 at 7.0 eV.", "Light of 589 nm lies above the direct gap, so the index there is the real part of a complex one, which we haven't tested and which can change fast with the wavelength. The mean index rises by 0.0324 from 656 to 486 nm, for an Abbe number of 49.4, which doesn't count, since the crystal absorbs at or near those wavelengths.", "Sunlight (AM1.5G) offers 14.5 mA/cm² above the band gap of 2.00 eV, of which a film 500 nm thick on a mirror, with no reflection at its front, absorbs 11.7. With only the radiative loss of a perfect absorber with that gap, a film's efficiency would be 18.3%."]}, "run_times": {"this_property": ["HSE06 single point with band energies (22 atoms, 18 k-points, bands at 8 k-points, spin-polarised): 76 s on 32 vCPUs (Intel Xeon).", "r²SCAN+rVV10 single point with independent-particle optics (22 atoms, 64 k-points, 32-point k-mesh for the optics, 217 bands, k·p interpolation between the k-points, spin-polarised): 1.9 min on 16 vCPUs (Intel Xeon).", "r²SCAN+rVV10 single point with independent-particle optics (22 atoms, 64 k-points, 1 k-point for the optics, 45 empty bands, spin-polarised): 74 s on 16 vCPUs (Intel Xeon).", "Together these used 91 vCPU-minutes."]}}